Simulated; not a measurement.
{"formula": "NbCo4In", "space_group": "F-43m", "property": "relaxed structure and formation energy", "method": {"name": "r²SCAN", "program": "dft", "known_error": "On magnetic metals in our tests, it missed measured formation enthalpies by 0.08 eV per atom and volumes by 2% on average. Its competing phases and elements may have used any of our builds. Put on one zero, their energies agreed within 0.13 meV per atom in nine of ten, but about one magnetic run in fifty ended in another state."}, "notes": ["A learned potential took the relaxation's first steps, and DFT finished it. No distortion of lower symmetry was looked for, except any that an order of spins or orbitals brings, so the crystal may be unstable against one.", "The hull is built from a list of measured and predicted phases of these elements, in the same method. Most of those were relaxed by a learned potential and then loosely by DFT, which in a few left the potential's cell as it was.", "In our tests the cohesive energies of 22 transition metals missed by 0.4 eV per atom on average, and a compound carries its elements' errors in proportion.", "The states at the Fermi level are averaged over about 0.1 eV.", "Our list of phases has no other structure of this formula, so none was compared.", "r²SCAN puts the magnetic metals Cr, Fe and Co too low in energy beside many of their compounds, so one that has been made can seem unstable, most of all where that element is among its competing phases. In our tests, the formation energies of CoSb, Co₂P, Zr₂Co, HfCo₂, FeGe, FeSi and Cr₃Si lay about 0.1 to 0.2 eV per atom above measured ones, but those of Pt's alloys with Cr or Fe (CrPt₃, FePt, FePt₃ and Fe₃Pt) lay about as far below.", "r²SCAN can give a metal moments that are too large, or that the real one lacks, and can choose the wrong order."], "values": {"formation_energy_eV_per_atom": -0.009, "energy_above_hull_meV_per_atom": 79, "cohesive_energy_eV_per_atom": 4.63, "band_gap_eV": 0.0, "states_at_fermi_level_per_eV_per_atom": 0.96, "unenhanced_sommerfeld_coefficient_mJ_per_K2_per_mol_of_atoms": 2.25, "density_g_per_cm3": 9.23, "volume_Å3_per_atom": 13.3, "magnetic_order": "ferromagnetic", "kind_of_order_is_decided_in_this_method": true, "net_moment_μB_per_formula_unit": 6.07, "dimensions_of_bonding": 3, "is_polar": false, "nearest_neighbours_Å": {"Co–Co": 2.4, "Nb–Co": 2.83, "Co–In": 2.84}, "neighbours": {"Nb": "12 Co at 2.83 Å and 4 In at 2.96 Å", "Co": "6 Co (3 at 2.40 and 3 at 2.43 Å), 3 Nb at 2.83 Å and 3 In at 2.84 Å [icosahedron]", "In": "12 Co at 2.84 Å and 4 Nb at 2.96 Å"}, "lowest_mixture_of_other_formulas": [{"formula": "Co2NbIn", "space_group": "Fm-3m", "share_of_atoms": 0.667, "formation_energy_eV_per_atom": -0.133, "structure_is_by_analogy": true}, {"formula": "Co", "share_of_atoms": 0.333}], "energy_above_that_mixture_meV_per_atom": 79, "lower_form_from_the_search_of_magnetic_orders": {"space_group": "R3m", "cell": {"a": 4.804, "c": 12.003}, "sites": [["Nb", "3a", 0, 0, 0], ["Co", "3a", 0, 0, 0.3823], ["Co", "9b", 0.1651, 0.8349, 0.2148], ["In", "3a", 0, 0, 0.7555]]}}, "structure": {"cell": {"a": 6.834}, "sites": [["Nb", "4a", 0, 0, 0], ["Co", "16e", 0.6259, 0.6259, 0.6259], ["In", "4c", 0.25, 0.25, 0.25]], "relaxed_in": "r²SCAN", "before_relaxation": {"source": "a calculated one from the Alexandria database", "space_group": "F-43m", "cell": {"a": 6.8}, "sites": [["Nb", "4a", 0, 0, 0], ["Co", "16e", 0.6249, 0.6249, 0.6249], ["In", "4c", 0.25, 0.25, 0.25]]}}, "notes_on_the_results": {"notes": ["The search of magnetic orders also led to another form, with space group R3m and 13.32 Å³ per atom, which is 3 meV per atom lower. That form is ferromagnetic, with moments of up to 1.78 μB within atomic spheres.", "Neighbours in that form: Nb has 12 Co (6 at 2.79, 3 at 2.83 and 3 at 2.92 Å) and 4 In (1 at 2.93 and 3 at 2.97 Å). Co1 has 6 Co at 2.43 Å, 3 In at 2.81 Å and 3 Nb at 2.83 Å [icosahedron]. Co2 has 6 Co (2 at 2.38, 2 at 2.42 and 2 at 2.43 Å), 3 Nb (2 at 2.79 and 1 at 2.92 Å) and 3 In (2 at 2.84 and 1 at 2.86 Å) [icosahedron]. In has 12 Co (3 at 2.81, 6 at 2.84 and 3 at 2.86 Å) and 4 Nb (1 at 2.93 and 3 at 2.97 Å).", "The other values and the later notes are of the crystal, and not of that form.", "The formation energy is relative to bcc Nb, ferromagnetic fcc Co (lower in r²SCAN than its usual form) and tetragonal In."]}, "run_times": {"relaxation_and_ground_state": ["The learned potential PET-OMat, first guess at the structure, which DFT may not use (6 atoms): 13 s on 4 vCPUs (AMD EPYC).", "r²SCAN single point, 2 runs (6 atoms, spin-polarised): 10 s (5×5×5 k-mesh) and 12 s (432 k-points, light settings) on 4 vCPUs (AMD EPYC).", "r²SCAN relaxation (6 atoms, 8×8×8 k-mesh, spin-polarised, 5 steps): 15 s on 4 vCPUs (AMD EPYC).", "r²SCAN relaxation, 4 runs (spin-polarised): from 11 s (6 atoms, 8×8×8 k-mesh, 2 steps) to 27 s (12 atoms, 256 k-points, 6 steps) on 16 vCPUs (AMD EPYC), summing to 81 s.", "r²SCAN single point, 11 runs: from 3 s (6 atoms, 432 k-points, light settings) to 32 s (12 atoms, 216 k-points, spin-polarised, light settings) on 4 vCPUs (AMD EPYC), summing to 2.5 min.", "r²SCAN single point, 2 runs (12 atoms, 500 k-points, spin-polarised): 10 to 18 s each on 16 vCPUs (AMD EPYC).", "r²SCAN single point with band energies (6 atoms, 10×10×10 k-mesh, bands at 108 k-points, spin-polarised): 25 s on 4 vCPUs (AMD EPYC).", "Together these used 44 vCPU-minutes."]}}